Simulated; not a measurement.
{"formula": "CdAlSbSe", "space_group": "R3m", "property": "band gap", "method": {"name": "HSE06, without phonons or spin–orbit coupling, but for the values that name the coupling", "program": "dft", "known_error": "In our tests on 150 semiconductors to which it gave 1 to 4 eV, HSE06 missed the measured gap by 0.3 eV on average, and was up to about 1 eV too narrow in ionic ones."}, "notes": ["The change that spin–orbit coupling makes to the gap is from HSE06 made self-consistent with it.", "In our tests on 16 gaps under 4 eV, HSE06 with the coupling was 0.2 eV narrower than measured on average, and it can be 1 eV narrower in an ionic crystal."], "structure": {"cell": {"a": 4.331, "c": 21.154}, "sites": [["Cd", "3a", 0, 0, 0], ["Al", "3a", 0, 0, 0.4951], ["Sb", "3a", 0, 0, 0.8693], ["Se", "3a", 0, 0, 0.3805]], "relaxed_in": "r²SCAN+rVV10", "starting_structure": "a calculated one, made by putting other elements into a structure from the Materials Project or the Crystallography Open Database and relaxing it with the learned potential PET-OMat"}, "values": {"band_gap_eV": 1.27, "gap_type": "direct", "valence_top_at": "Γ", "conduction_bottom_at": "Γ", "least_direct_gap_eV": 1.27, "band_gap_with_spin_orbit_eV": 1.06, "least_direct_gap_with_spin_orbit_eV": 1.06}, "ground_state": {"method": "r²SCAN+rVV10", "program": "dft", "energy_above_hull_meV_per_atom": 0, "band_gap_eV": 0.89, "band_gap_with_spin_orbit_eV": 0.7, "magnetic_order": "none"}, "run_times": {"this_property": ["HSE06 single point with band energies (4 atoms, 196 k-points, bands at 1 k-point): 21 s on 16 vCPUs (AMD EPYC).", "HSE06 single point (4 atoms, 32 k-points): 10 s on 16 vCPUs (AMD EPYC).", "HSE06+SOC single point (4 atoms, 32 k-points): 35 s on 16 vCPUs (AMD EPYC).", "Together these used 18 vCPU-minutes."]}}